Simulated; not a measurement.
{"formula": "RbTiO(AsO4)", "space_group": "Pna2_1", "property": "the electronic and static permittivities, Born charges and optical vibrations at Γ", "method": {"name": "the dielectric response, starting from the crystal as relaxed in revPBE", "program": "our DFT code", "run_in": "revPBE", "as_run": ["Our DFT code calculated the response to a field and the vibrations at Γ by perturbation theory in revPBE, for the relaxed crystal. The k-mesh may be coarse for the vibrations. It wasn't refined further, since a small error in their forces would change the static permittivity by under 4%."], "by_quantity": ["birefringence: revPBE, of the electrons alone, at long wavelengths; in size", "refractive index: revPBE, of the electrons alone, at long wavelengths"], "in_general": "Perturbation theory gives the electronic permittivity and, except in most magnets, the Born charges. Where it can't take the ground state's functional, another stands in. Harmonic vibrations give the ions' part. Against measurements, r²SCAN's electronic permittivity was typically 5% off (HSE06's 2%), at worst 31% high or 66% low, and the top frequency 3%. Across 120 crystals, r²SCAN's static permittivity was typically 4% off below 20, and 21% above. Our DFT code gives the electrons' response and force constants. A repeat uses VASP. Our own scripts take slopes where runs give only forces or Berry phases, impose symmetry and sum rules, find the modes, and apply Gonze and Lee's formulas."}, "notes": ["Our DFT code calculated the response to a field and the vibrations at Γ by perturbation theory in revPBE, for the relaxed crystal. The k-mesh may be coarse for the vibrations. It wasn't refined further, since a small error in their forces would change the static permittivity by under 4%."], "values": {"electronic_permittivity": 3.69, "static_permittivity": 18.8, "refractive_index": 1.92, "birefringence": 0.078, "lowest_optical_vibration_at_Γ_in_cm⁻¹": 40, "highest_vibration_at_Γ_without_the_longitudinal_shift_in_cm⁻¹": 879, "highest_vibration_at_Γ_with_the_longitudinal_shift_in_cm⁻¹": 881}, "structure": {"cell": {"a": 13.606, "b": 6.851, "c": 11.005}, "sites": [["Rb", "4a", 0.1091, 0.196, 0], ["Rb", "4a", 0.1172, 0.7827, 0.2501], ["Ti", "4a", 0.1292, 0.5043, 0.5769], ["Ti", "4a", 0.2491, 0.7684, 0.8267], ["As", "4a", -0.0007, 0.3324, 0.3185], ["As", "4a", 0.1795, 0.0057, 0.5664], ["O", "4a", 0.0138, 0.5354, 0.6855], ["O", "4a", 0.0137, 0.4925, 0.4339], ["O", "4a", 0.1019, 0.8163, 0.8413], ["O", "4a", 0.103, 0.1922, 0.2943], ["O", "4a", 0.1088, 0.2053, 0.5995], ["O", "4a", 0.1109, 0.8043, 0.5298], ["O", "4a", 0.2185, 0.5587, 0.6853], ["O", "4a", 0.2176, 0.4458, 0.4377], ["O", "4a", 0.2443, 0.5456, 0.9424], ["O", "4a", 0.2432, 0.4597, 0.1868]], "relaxed_in": "revPBE", "starting_structure": "a measured one from the Crystallography Open Database"}, "notes_on_the_results": {"notes": ["Electronic permittivity ε∞, with the ions held: 3.58 along a, 3.60 along b and 3.89 along c, with a mean of 3.69. Well below the gap and above the vibrations, the mean gives a refractive index of 1.920, and the birefringence is 0.078.", "Born charges in e, as means over directions, with their range over an element's sites: Rb +1.29 to +1.30, Ti +5.40 to +5.67, As +3.89 to +3.96, O −2.58 to −1.96.", "Static permittivity, with the ions free and the cell held: 17.1 along a, 17.6 along b and 21.8 along c, with a mean of 18.8. Of the 15.1 that the ions add to the mean, 1.51 comes from the vibration at 217 cm⁻¹ (kinetic energy 64% O and 26% Ti). The lowest vibration that adds 0.1 or more is at 40 cm⁻¹ (46% Rb, 28% O, 13% Ti and 13% As), and adds 0.32. The polar vibrations' mean frequency, weighted by what each adds and taken over inverse squares, is 118 cm⁻¹.", "Optical vibrations at Γ, without the longitudinal shift, run from 40 to 879 cm⁻¹, and number 189. The lowest one's kinetic energy is 46% Rb, 28% O, 13% Ti and 13% As, and the highest one's 84% O. With the field that a long polar wave brings, the highest frequency in any direction is 881 cm⁻¹."]}, "run_times": {"this_calculation": ["Our DFT code, revPBE DFPT Γ-point phonons, permittivity and Born charges with their ground state (64 atoms, 8 k-points, further k-points of its own for the field's response): 6.1 min on 16 vCPUs (AMD EPYC)."]}}